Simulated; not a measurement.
{"formula": "P4S5", "space_group": "P2_1", "property": "electric field gradients and quadrupole couplings", "method": {"name": "r²SCAN+rVV10", "program": "dft", "known_error": "In our tests on 74 crystals, 83 quadrupole couplings of various elements lay typically 10% from the measured ones, and within 25% four times in five, though small ones can be far off."}, "notes": ["The gradients are for atoms at rest. Vzz is the tensor's principal value of largest size. A coupling is the size of eQVzz/h, for the isotope's tabulated quadrupole moment Q (Stone, IAEA, INDC(NDS)-0833, 2021). A site's number counts its element's sites in the structure's order.", "The remaining notes are on the crystal's structure and ground state.", "In a crystal of molecules, the gap in r²SCAN+rVV10 was typically 35 to 45% narrower than by G₀W₀ in our tests."], "caution": "Some of these results are doubtful; see the notes after them.", "values": {"sites": {"P1": {"Vzz_1e21_V_per_m2": -12.2, "asymmetry": 0.07}, "P2": {"Vzz_1e21_V_per_m2": -11.2, "asymmetry": 0.08}, "P3": {"Vzz_1e21_V_per_m2": -11.5, "asymmetry": 0.28}, "P4": {"Vzz_1e21_V_per_m2": -5.06, "asymmetry": 0.31}, "S1": {"Vzz_1e21_V_per_m2": -19.0, "asymmetry": 0.73, "Vzz_axis": "at 89° to its shortest bond (to P)", "isotope": "33S", "quadrupole_coupling_size_MHz": 31.9, "highest_NQR_line_MHz": 17.3}, "S2": {"Vzz_1e21_V_per_m2": -19.8, "asymmetry": 0.6, "Vzz_axis": "at 89° to its shortest bond (to P)", "isotope": "33S", "quadrupole_coupling_size_MHz": 33.3, "highest_NQR_line_MHz": 17.6}, "S3": {"Vzz_1e21_V_per_m2": -19.1, "asymmetry": 0.82, "Vzz_axis": "at 89° to its shortest bond (to P)", "isotope": "33S", "quadrupole_coupling_size_MHz": 32.1, "highest_NQR_line_MHz": 17.8}, "S4": {"Vzz_1e21_V_per_m2": 17.3, "asymmetry": 0.23, "Vzz_axis": "towards a neighbouring P", "isotope": "33S", "quadrupole_coupling_size_MHz": 29.1, "highest_NQR_line_MHz": 14.7}, "S5": {"Vzz_1e21_V_per_m2": -18.0, "asymmetry": 0.63, "Vzz_axis": "at 88° to its shortest bond (to P)", "isotope": "33S", "quadrupole_coupling_size_MHz": 30.2, "highest_NQR_line_MHz": 16.0}}}, "structure": {"cell": {"a": 6.353, "b": 10.89, "c": 6.65, "beta": 111.35}, "sites": [["P", "2a", 0.0244, 0, 0.4504], ["P", "2a", 0.0423, 0.8927, 0.0006], ["P", "2a", 0.1827, 0.262, 0.9022], ["P", "2a", 0.2563, 0.5184, 0.0784], ["S", "2a", 0.1304, 0.3246, 0.5843], ["S", "2a", 0.2221, 0.6074, 0.7878], ["S", "2a", 0.2561, 0.9684, 0.2877], ["S", "2a", 0.3522, 0.6398, 0.3081], ["S", "2a", 0.4659, 0.3639, 0.127]], "relaxed_in": "r²SCAN+rVV10", "starting_structure": "a calculated one from the Materials Project"}, "ground_state": {"method": "r²SCAN+rVV10", "program": "dft", "energy_above_hull_meV_per_atom": 8, "magnetic_order": "none"}, "notes_on_the_results": {"notes": ["By Löwdin's projections, S1's p orbital along the axis of Vzz holds 1.80 electrons, and the two across it 1.27 each on average; S2's p orbital along the axis of Vzz holds 1.81 electrons, and the two across it 1.27 each on average; S3's p orbital along the axis of Vzz holds 1.78 electrons, and the two across it 1.25 each on average. These counts move charge from anions to cations, so they compare only between sites with like neighbours, and to about 0.03 electron. In our tests such counts followed large changes of a gradient, but not always those of about 10%.", "Where the asymmetry is near 1, Vzz's sign and axis say little."]}, "run_times": {"this_property": ["r²SCAN+rVV10 single point with electric field gradients (18 atoms, 90 k-points): 10 s on 16 vCPUs (AMD EPYC).", "r²SCAN+rVV10 single point (18 atoms, 90 k-points): 19 s on 16 vCPUs (AMD EPYC).", "Together these used 7.7 vCPU-minutes."]}}